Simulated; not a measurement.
{"formula": "Bi2Sn3S6", "space_group": "C2/m", "property": "spin–orbit splittings at the band edges", "method": {"name": "r²SCAN with spin–orbit coupling", "program": "dft", "known_error": "In our tests on 11 semiconductors with no atom heavier than tellurium, r²SCAN's split-off energies were typically 5% under the measured ones (in Carrier and Wei, arXiv:cond-mat/0403409), while its gaps are usually too narrow, and its spin splittings have had only one test against measurement (Sakano et al., arXiv:1205.3005)."}, "notes": ["The bands, and so the gap, were made self-consistent with spin–orbit coupling, with no atom moved.", "The crystal has an inversion, which with time reversal keeps every level twofold, so no band's spins are split.", "Coordinates of k are in the reciprocal axes of the conventional cell.", "The remaining notes are on the crystal's structure and ground state.", "The ground state's two gaps alone don't show whether spin–orbit coupling has inverted the bands.", "Without spin–orbit coupling, the gap in r²SCAN+rVV10 of a compound of Pb, Bi or Po can be far wider than the real one, as it is in PbTe and Bi₂Te₃.", "With spin–orbit coupling a gap in r²SCAN+rVV10 is usually too narrow, unless the bands are inverted, so it needn't be nearer the real one than the gap without."], "caution": "Some of these results are doubtful; see the notes after them.", "structure": {"cell": {"a": 13.348, "b": 4.039, "c": 20.783, "beta": 91.71}, "sites": [["Bi", "4i", 0.0964, 0, 0.132], ["Bi", "4i", 0.3565, 0, 0.4507], ["Sn", "4i", 0.0732, 0, 0.3689], ["Sn", "4i", 0.1894, 0, 0.7622], ["Sn", "4i", 0.3648, 0, 0.0487], ["S", "2a", 0, 0, 0], ["S", "2c", 0, 0, 0.5], ["S", "4i", 0.1753, 0, 0.2512], ["S", "4i", 0.252, 0, 0.8892], ["S", "4i", 0.271, 0, 0.5854], ["S", "4i", 0.4451, 0, 0.337], ["S", "4i", 0.4633, 0, 0.1592]], "relaxed_in": "r²SCAN+rVV10", "starting_structure": "a guess, made by putting other elements into another crystal's structure, and relaxing or resizing it with learned potentials"}, "values": {"r²SCAN_gap_without_the_coupling_eV": 0.26, "r²SCAN_gap_with_the_coupling_eV": 0.06, "valence_top_at": "zone-boundary point k = (1, 0, 0)", "conduction_bottom_at": "near k = (0.92, 0, 0.25)", "valence_spin_splitting_meV": 0, "valence_spin_splitting_coefficient_α_eV_Å": 0, "conduction_spin_splitting_meV": 0, "conduction_spin_splitting_coefficient_α_eV_Å": 0}, "ground_state": {"method": "r²SCAN+rVV10", "program": "dft", "energy_above_hull_meV_per_atom": 43, "magnetic_order": "none"}, "notes_on_the_results": {"notes": ["In so narrow a gap the coupling may have inverted the bands, which this calculation doesn't check.", "Without the coupling, neither edge is a threefold level that lies clear of the other bands, so no split-off energy is given."]}, "run_times": {"this_property": ["r²SCAN single point (22 atoms, 24 k-points): 14 s on 4 vCPUs (AMD EPYC).", "r²SCAN single point (22 atoms, 80 k-points): 14 s on 16 vCPUs (AMD EPYC).", "r²SCAN single point with band energies, 3 runs (22 atoms, 48 k-points): from 11 s (bands at 5 k-points) to 28 s (bands at 77 k-points) on 16 vCPUs (AMD EPYC), summing to 55 s.", "r²SCAN+SOC single point with band energies (22 atoms, 40 k-points, with a search for the band edges over many further k-points): 48 s on 16 vCPUs (AMD EPYC).", "Together these used 32 vCPU-minutes."]}}